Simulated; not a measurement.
{"formula": "Zr6RuO", "space_group": "P-1", "property": "orbital make-up of the electronic states", "method": {"name": "r²SCAN, with Löwdin's projections of the states", "program": "our DFT code", "known_error": "In our tests on 61 crystals, our DFT code and VASP agreed within 0.05 eV on a centre and 1 point on a share nine times in ten, but another choice of orbitals often changes a share by 10 to 60% of itself, and typically moves a centre by 0.1 eV, or by 0.3 for an early metal's d and 0.7 for a metal's p."}, "notes": ["Our DFT code projects the states on free atoms' orbitals, made orthogonal by Löwdin's method, and our own script averages over energy, so counts and shares are approximate.", "A shell's centre is the mean energy of the middle 80% of its filled states, over all its element's atoms, and its marks are the means around their 10% and 90% points. Its count includes its share of the bonds, so a formally empty shell has one too.", "What a shell has below the lowest energy that is counted, as in the 2s bands of N, O and F, is left out, so its count can be short.", "Energies are from the Fermi level, and states are counted down to −12 eV. A shell may have gaps between its marks, so its centre is a mean and needn't be a level. Weight in a distant band can pull a mark far out, and the centre too.", "Densities of states are of both spins, and are converged to about 5%, except beside narrow peaks and in dips. Those at the Fermi level are averaged over about 0.1 eV, so beside a steep edge they take in its tail.", "The rest of the states lies in shells that aren't named, such as most elements' outer s, or in no orbital, as between the atoms. Most metals' empty p shells aren't projected on, so their neighbours' counts and shares take in part of that weight."], "values": {"filled_shells": {"Zr 4d": {"electrons_per_atom": 3.0, "centre_eV": -1.8, "lower_mark_eV": -4.2, "upper_mark_eV": -0.5}, "Ru 4d": {"electrons_per_atom": 7.3, "centre_eV": -2.67, "lower_mark_eV": -3.4, "upper_mark_eV": -1.5}, "O 2p": {"electrons_per_atom": 4.8, "centre_eV": -7.0, "lower_mark_eV": -7.1, "upper_mark_eV": -5.4}}, "states_at_the_fermi_level_per_eV_per_atom": 0.47, "mean_states_per_eV_per_atom_in_ranges_from_the_fermi_level": {"−1.5 to 0 eV": 0.84, "−0.3 to 0 eV": 0.54, "0 to 0.3 eV": 0.57, "0 to 1.5 eV": 0.93}, "shares_at_the_fermi_level_percent": {"Zr 4d": 81, "Ru 4d": 5, "O 2p": 1, "the rest": 14}, "states_at_the_fermi_level_per_eV_per_atom_of_its_element": {"Zr 4d": 0.51, "Ru 4d": 0.2, "O 2p": 0.022}}, "structure": {"cell": {"a": 5.06, "b": 5.727, "c": 5.844, "alpha": 82.19, "beta": 66.29, "gamma": 89.6}, "sites": [["Zr", "2i", 0.098, 0.633, 0.762], ["Zr", "2i", 0.2611, 0.171, 0.4872], ["Zr", "2i", 0.4272, 0.7184, 0.1506], ["Ru", "1a", 0, 0, 0], ["O", "1h", 0.5, 0.5, 0.5]], "relaxed_in": "r²SCAN", "starting_structure": "a calculated one from the Alexandria database"}, "ground_state": {"method": "r²SCAN", "program": "our DFT code", "energy_above_hull_meV_per_atom": 56, "magnetic_order": "none"}, "notes_on_the_results": {"notes": ["Within 1.5 eV of the Fermi level the density of states, per eV and atom and averaged over about 0.1 eV, is highest (1.24) at −1.35 eV. Within 1.5 eV of the Fermi level it is lowest (0.47) at the Fermi level."]}, "run_times": {"this_property": ["Our DFT code, r²SCAN single point with density of states (8 atoms, 392 k-points, 2,184-point k-mesh for the density of states): 66 s on 16 vCPUs (Intel Xeon)."]}}